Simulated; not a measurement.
{"formula": "CsLiSeO3·2H2O", "space_group": "Cm", "property": "effective masses", "method": {"name": "r²SCAN without spin–orbit coupling or phonons, as the bare bands' conductivity masses, averaged over each edge's carriers at 300 K", "program": "The DFT code and BoltzTraP2 26.3.1", "known_error": "We have no test on bands as narrow as its holes', whose masses depend strongly on the functional, and whose real carriers often hop as small polarons, while in our tests the electrons' masses of 12 semiconductors were 8% off HSE06's."}, "notes": ["A carrier's mass is the harmonic mean over directions.", "The distance to the next band is the least at one k-point, among the states within 0.1 eV of the edge.", "Values are capped at 50 mₑ. A heavier mass is only rough, and the interpolation's noise can make it far too light.", "Coordinates of k are in the reciprocal axes of the conventional cell.", "The remaining notes are on the crystal's structure and ground state.", "The gap in r²SCAN is typically 20 to 30% too narrow, by our tests."], "values": {"electron_mass_mₑ": 1.1, "electron_masses_by_direction_mₑ": {"at 4° from c": 0.71, "along b": 1.2, "at 4° from the normal to the bc plane": 2.0}, "electron_density_of_states_mass_mₑ": 1.8, "effective_density_of_conduction_states_at_300_K_per_cm3": 6e+19, "conduction_bottom_at": "zone-boundary point k = (0.5, 0.5, 0)", "distance_to_the_next_conduction_band_eV": 0.43, "hole_mass_mₑ": 5.0, "hole_masses_by_direction_mₑ": {"at 3° from c": 1.8, "at 3° from the normal to the bc plane": 22, "along b": "over 50"}, "hole_density_of_states_mass_mₑ": 8.0, "effective_density_of_valence_states_at_300_K_per_cm3": 5.7e+20, "valence_top_at": "zone-boundary point k = (1, 0, −0.5)", "distance_to_the_next_valence_band_eV": 0.42}, "structure": {"cell": {"a": 12.145, "b": 5.839, "c": 4.677, "beta": 105.83}, "sites": [["Cs", "2a", 0, 0, 0], ["Li", "2a", 0.3129, 0, 0.3549], ["H", "2a", 0.5222, 0, 0.4288], ["H", "2a", 0.5226, 0, 0.7709], ["H", "4b", 0.2277, 0.1296, 0.7684], ["Se", "2a", 0.7316, 0, 0.2779], ["O", "2a", 0.2118, 0, 0.6275], ["O", "2a", 0.4729, 0, 0.5653], ["O", "2a", 0.5867, 0, 0.1444], ["O", "4b", 0.2726, 0.2722, 0.1065]], "relaxed_in": "r²SCAN", "starting_structure": "a calculated one from the Open Quantum Materials Database"}, "ground_state": {"method": "r²SCAN", "program": "dft", "energy_above_hull_meV_per_atom": 0, "magnetic_order": "none"}, "notes_on_the_results": {"notes": ["Holes, whose edge lies at the zone-boundary point k = (1, 0, −0.5): 1.84 mₑ at 3° from c, 21.7 at 3° from the normal to the bc plane and 73 along b, with a harmonic mean of 4.97. Their density-of-states mass, with all bands and valleys, is 8.00 mₑ. At the edge's own wavevector, the next band lies 0.52 eV lower. Among the states within 0.1 eV of the edge, that vertical distance falls to about 0.42 eV."]}, "run_times": {"this_property": ["r²SCAN single point with band energies, 5 runs (12 atoms, 60 k-points): from 8 s (bands at 104 k-points) to 28 s (bands at 260 k-points) on 16 vCPUs, summing to 74 s.", "BoltzTraP2, band interpolation and Boltzmann transport (12 atoms, 4 bands, 617 irreducible k-points): 7 s on 4 vCPUs (Intel Xeon).", "Together these used 20 vCPU-minutes."]}}